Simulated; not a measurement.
{"formula": "Ba2LaF7", "space_group": "Cm", "property": "orbital make-up of the electronic states", "method": {"name": "r²SCAN, with Löwdin's projections of the states", "program": "our DFT code", "known_error": "In our tests on 61 crystals, our DFT code and VASP agreed within 0.05 eV on a centre and 1 point on a share nine times in ten, but another choice of orbitals often changes a share by 10 to 60% of itself, and typically moves a centre by 0.1 eV, or by 0.3 for an early metal's d and 0.7 for a metal's p."}, "notes": ["Our DFT code projects the states on free atoms' orbitals, made orthogonal by Löwdin's method, and our own script averages over energy, so counts and shares are approximate.", "A shell's centre is the mean energy of the middle 80% of its filled states, over all its element's atoms, and its marks are the means around their 10% and 90% points. Its count includes its share of the bonds, so a formally empty shell has one too.", "What a shell has below the lowest energy that is counted, as in the 2s bands of N, O and F, is left out, so its count can be short.", "Energies are from the valence-band top, and states are counted down to −12 eV, or −17 for Ba 5p. A shell may have gaps between its marks, so its centre is a mean and needn't be a level. Weight in a distant band can pull a mark far out, and the centre too.", "The shares of the highest filled and the lowest empty state are means over any states that are degenerate with them. Those within 0.3 eV can differ, since a flatter band nearby can outweigh that state.", "The rest of the states lies in shells that aren't named, such as most elements' outer s, or in no orbital, as between the atoms. Most metals' empty p shells aren't projected on, so their neighbours' counts and shares take in part of that weight.", "The empty d shell of Ba is projected on for the shares, and not for the counts.", "The d shells of Ba and La are wide enough to take in part of the neighbours' states, so their weight in the filled states can be too high.", "The f shell of La is empty in the free atom, so its count is mixed in from other states, and its weight in the filled states depends much on the projection.", "r²SCAN puts the empty f levels of La too low, so their share of the lowest empty states can be too high.", "These states are calculated without spin–orbit coupling, which would split Ba 5p.", "The remaining notes are on the crystal's structure and ground state.", "The gap of a halide in r²SCAN is typically 25 to 35% too narrow, by our tests."], "values": {"filled_shells": {"Ba 5p": {"electrons_per_atom": 5.9, "centre_eV": -8.86, "lower_mark_eV": -9.1, "upper_mark_eV": -7.2}, "La 5d": {"electrons_per_atom": 0.9, "centre_eV": -2.66, "lower_mark_eV": -3.4, "upper_mark_eV": -1.2}, "La 4f": {"electrons_per_atom": 0.2, "centre_eV": -1.92, "lower_mark_eV": -3.1, "upper_mark_eV": -0.7}, "F 2p": {"electrons_per_atom": 5.7, "centre_eV": -1.66, "lower_mark_eV": -2.9, "upper_mark_eV": -0.5}}, "shares_within_0.3_eV_of_the_valence_band_top_percent": {"F 2p": 97, "Ba 5d": 1, "the rest": 2}, "shares_within_0.3_eV_of_the_conduction_band_bottom_percent": {"La 4f": 98, "F 2p": 1, "La 5d": 1}, "shares_of_the_highest_filled_state_percent": {"F 2p": 97, "the rest": 2}, "shares_of_the_lowest_empty_state_percent": {"La 4f": 99, "La 5d": 1}}, "structure": {"cell": {"a": 7.52, "b": 4.152, "c": 10.691, "beta": 90.97}, "sites": [["Ba", "2a", 0, 0, 0], ["Ba", "2a", 0.34, 0, 0.3476], ["La", "2a", 0.6452, 0, 0.6557], ["F", "2a", 0.0044, 0, 0.5274], ["F", "2a", 0.0087, 0, 0.2456], ["F", "2a", 0.3233, 0, 0.6397], ["F", "2a", 0.33, 0, 0.0853], ["F", "2a", 0.6679, 0, 0.8893], ["F", "2a", 0.6709, 0, 0.4306], ["F", "2a", 0.9963, 0, 0.7588]], "relaxed_in": "r²SCAN", "starting_structure": "a calculated one from the Alexandria database"}, "ground_state": {"method": "r²SCAN", "program": "our DFT code", "energy_above_hull_meV_per_atom": 58, "magnetic_order": "none"}, "notes_on_the_results": {"notes": ["The highest energy at which Ba 5p holds most of the states is −8.54 eV, and the next band begins 5.00 eV above that.", "The remaining notes are on the crystal's structure and ground state.", "The crystal's relaxation began in space group P1 with 10 atoms in the primitive cell, and ended within 0.03 Å of the higher symmetry of space group Cm.", "Another structure of this formula, one built by analogy with a form of Ba₂YF₇, in space group P2_1/c, lies 33 meV per atom below the crystal."]}, "run_times": {"this_property": ["Our DFT code, r²SCAN single point with density of states, 2 runs (10 atoms, 147 k-points, 1,350-point k-mesh for the density of states): 68 to 71 s each on 16 vCPUs (AMD EPYC).", "Of these, the runs added for the analysis of the shells (methods run: r²SCAN) used 18 vCPU-minutes.", "Of these, the runs added for the analysis of the band edges (methods run: r²SCAN) used 19 vCPU-minutes.", "A calculation may also rest on runs that weren't added for it."]}}